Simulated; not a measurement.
{"formula": "Cs2BeF4", "space_group": "P2_1/c", "property": "point defect", "of": {"defect": "F vacancy", "site": ["F", "4e", 0.0264, 0.6589, 0.4213]}, "method": {"name": "DD-RSH-CAM supercell at one k-point, with the atoms held where r²SCAN left them after a search in PBEsol, and corrected for its size", "program": "VASP 6.6.1, with our DFT code for the band gap and the permittivities, and pydefect 0.10.1 for the correction", "known_error": "Seven anion vacancies' levels were 0.2 eV from measured ones on average."}, "notes": ["In our tests on seven alkali halides, DD-RSH-CAM's gap was within 0.45 eV of the measured one in five, and 0.8 and 1.3 eV too wide in the two fluorides. So this gap may be too wide, and levels may lie nearer one edge or both than is given.", "The remaining notes are on the crystal's structure and ground state.", "The gap of a halide in r²SCAN is typically 25 to 35% too narrow, by our tests."], "caution": "The crystal's structure or ground state is in some doubt; see the notes after the results.", "structure": {"cell": {"a": 6, "b": 9.622, "c": 11.368, "beta": 119.51}, "sites": [["Cs", "4e", 0.1377, 0.1612, 0.4116], ["Cs", "4e", 0.4173, -0.0364, 0.1858], ["Be", "4e", 0.1757, 0.7171, 0.9063], ["F", "4e", 0.0264, 0.6589, 0.4213], ["F", "4e", -0.0186, 0.6165, 0.7962], ["F", "4e", 0.3232, 0.6384, 0.0444], ["F", "4e", 0.3689, 0.7301, 0.3625]], "relaxed_in": "r²SCAN", "starting_structure": "a guess, made by putting other elements into another crystal's structure, and relaxing or resizing it with learned potentials"}, "values": {"host_band_gap_eV": 12.68, "stable_charges": [1, 0, -1], "transition_levels": [{"charges": "+1/0", "above_valence_band_eV": 10.24, "below_conduction_band_eV": 2.44}, {"charges": "0/-1", "above_valence_band_eV": 11.55, "below_conduction_band_eV": 1.13}]}, "ground_state": {"method": "r²SCAN", "program": "our DFT code", "energy_above_hull_meV_per_atom": 23, "magnetic_order": "none"}, "notes_on_the_results": {"notes": ["Charges from +1 to −1 were calculated, in a supercell of 56 atoms whose images lie 11.3 Å apart. There, at one mean-value k-point, away from Γ, VASP relaxed seven defect structures with PBEsol, and then, with r²SCAN, the best at each charge that the defect held. A relaxation stops, often at its first step in the second functional, once it is predicted to gain under 4 meV more in the first or 8 meV in the second, and that gain is counted. One that runs out of steps may have up to 50 meV left. The size correction (after Kumagai and Oba) uses a static permittivity taken as 5.7 to 7.1 by axis. In our DFT code's perturbation theory with r²SCAN a polar vibration is too near zero in frequency to fix the permittivity, and that vibration is taken as real and very soft. Of three sites it is on the one that is lowest at a charge of +1, by 0.03 and 0.05 eV in PBEsol. Its other charges were started only there, and on another site its levels may differ. Of the four sites that F has, only three were calculated.", "VASP then ran DD-RSH-CAM on three of the defect's structures and on the perfect cell, with the atoms held. Those are the states that were stable in r²SCAN or might become so, and the hybrid hasn't tested any other charge. The valence-band top is the perfect cell's highest level, moved by r²SCAN's step from its k-point to the true top, and the gap of 12.7 eV is DD-RSH-CAM's by our DFT code. DD-RSH-CAM's share of exact exchange falls from 100% at short range to 48% at long range, which is the inverse of the crystal's electronic permittivity, and is half way between at 0.4 Å.", "As the Fermi level rises through the gap, the defect's charge goes from +1 to 0, then −1. (+1/0) lies 10.24 eV above the valence-band top and 2.44 eV below the conduction-band bottom. (0/−1) lies 11.55 eV above the valence-band top and 1.13 eV below the conduction-band bottom.", "Counting from the valence-band top, the study from r²SCAN's energies, in HSE06's gap of 8.5 eV, has (+1/0) at 7.06 eV; (0/−1) at 8.35 eV. That puts (+1/0) 1.47 eV and (0/−1) 0.17 eV below HSE06's conduction-band bottom.", "At a charge of +1, its nearest Be (at first 1.55 Å away) moves about 0.2 Å outwards. At a charge of 0, with one unpaired electron and 45% of the atoms' spin on one Be, its nearest Be (at first 1.55 Å away) moves about 0.15 Å outwards. At a charge of −1, its nearest Be (at first 1.55 Å away) moves about 0.15 Å outwards.", "The remaining notes are on the crystal's structure and ground state.", "The crystal's relaxation moved far from the starting structure.", "The crystal lies 23 meV per atom above another structure of this formula, one from the Materials Project in space group Pnma."]}, "run_times": {"this_property": ["Our DFT code, r²SCAN DFPT permittivity and Born charges with their ground state (28 atoms, 16 k-points, further k-points of its own for the field's response): 32 s on 16 vCPUs (Intel Xeon).", "Our DFT code, RPA@r²SCAN dielectric matrix at one q-point with its ground state (28 atoms, 2 k-points, 2,383 empty bands, 100 eV screening cutoff): 3.2 min on 16 vCPUs (Intel Xeon).", "Our DFT code, DD-RSH-CAM single point (28 atoms, 12 k-points): 2.9 min on 16 vCPUs (Intel Xeon).", "Our DFT code, DD-RSH-CAM's screened stand-in single point with band energies (28 atoms, 12 k-points, bands at 1 k-point): 2.9 min on 16 vCPUs (Intel Xeon).", "Our DFT code, r²SCAN single point (28 atoms, 16 k-points): 22 s on 4 vCPUs (Intel Xeon).", "Our DFT code, HSE06 single point with band energies (28 atoms, 12 k-points, bands at 1 k-point): 2.5 min on 16 vCPUs (Intel Xeon).", "Our DFT code, r²SCAN single point with band energies (28 atoms, 45 k-points, bands at 4 k-points): 13 s on 16 vCPUs (AMD EPYC).", "Our DFT code, r²SCAN DFPT Γ-point phonons, permittivity and Born charges with their ground state (28 atoms, 16 k-points, further k-points of its own for the field's response): 1.8 min on 16 vCPUs (Intel Xeon).", "pydefect, finite-size charge corrections, 8 runs: 2 to 3 s each on 4 vCPUs (AMD EPYC), summing to 18 s.", "Its runs, timed or not, include those on the perfect crystal, and the semilocal search for the defect's structures."]}}